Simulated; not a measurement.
{"material": "amorphous Sb₁₇Ge₉Se₇₄", "nominal_atomic_percent": {"Ge": 9.0, "Sb": 17.0, "Se": 74.0}, "how_its_cells_were_made": "A learned potential (a NEP) cooled 6 melts of about 100 atoms (starting temperature 1200 K) at 0.7 K/ps, under 0.3 GPa, and another, PET-MAD, annealed them. VASP, in r²SCAN+rVV10 without spin, then relaxed each glass's atoms and volume at 0 K. The melts were cooled under a load, which was chosen to bring six trial glasses near their measured densities. So fast a quench leaves more disorder than a real glass has, and the composition may really crystallise or unmix.", "cell": "Number 4 of 6. One cell's values scatter about the glass's.", "atoms_in_the_cell": {"Ge": 9, "Sb": 18, "Se": 76}, "structure": {"method": "A learned potential's quench, last relaxed in r²SCAN+rVV10 by our DFT code.", "cubic_cell_side_angstrom": 14.663, "positions_angstrom": {"Ge": [[3.69, 7.7, 2.06], [8.88, 5.88, 11.16], [10.66, 9.09, 2.14], [6.38, 5.88, 3.26], [7.35, 11.25, 8.67], [5.43, 4.18, 10.88], [2.94, 1.68, 6.54], [1.49, 13.58, 11.16], [4.58, 2.59, 13.32]], "Sb": [[9.49, 12.35, 0.56], [9.6, 9.2, 11.0], [8.66, 5.03, 5.55], [7.09, 3.01, 1.09], [13.37, 7.32, 0.33], [2.14, 8.23, 13.86], [9.39, 2.18, 10.99], [1.93, 4.89, 12.03], [12.38, 9.68, 6.08], [7.72, 13.49, 12.31], [0.99, 11.12, 5.02], [13.54, 5.72, 9.82], [14.29, 11.52, 8.88], [12.5, 5.65, 6.29], [1.31, 7.92, 7.76], [5.1, 9.7, 6.75], [3.49, 9.44, 10.4], [13.26, 2.05, 7.02]], "Se": [[8.41, 1.27, 2.54], [8.71, 13.19, 8.54], [14.4, 3.74, 11.21], [13.58, 0.77, 1.24], [5.1, 11.83, 8.23], [6.41, 6.38, 5.59], [13.46, 8.96, 8.4], [13.75, 4.12, 2.15], [2.17, 10.81, 7.24], [14.37, 6.0, 3.4], [11.86, 12.15, 9.77], [1.52, 13.99, 8.79], [10.39, 2.43, 2.0], [0.15, 0.44, 12.44], [11.39, 6.83, 1.97], [12.16, 9.4, 11.93], [11.75, 1.1, 10.42], [10.7, 0.36, 5.04], [0.56, 5.32, 7.85], [3.18, 12.22, 13.93], [8.73, 1.13, 13.23], [13.87, 4.8, 14.51], [7.91, 12.62, 4.79], [1.37, 2.2, 4.81], [5.3, 1.22, 0.4], [12.15, 3.4, 5.05], [12.86, 10.17, 2.25], [11.24, 0.47, 7.39], [10.04, 12.38, 12.61], [1.88, 5.4, 4.31], [13.37, 12.1, 5.97], [2.05, 1.68, 8.78], [3.13, 7.37, 4.37], [7.75, 11.06, 3.06], [3.87, 12.79, 2.67], [10.3, 12.77, 4.75], [4.65, 0.0, 3.82], [5.45, 1.83, 11.23], [2.68, 9.7, 1.31], [5.37, 4.86, 13.17], [10.19, 4.27, 12.28], [11.64, 4.43, 8.51], [11.47, 1.19, 0.26], [7.72, 9.48, 7.18], [0.73, 11.34, 11.35], [3.36, 4.67, 9.81], [13.21, 13.55, 2.53], [4.51, 3.49, 6.47], [6.31, 2.38, 5.41], [10.29, 7.02, 5.77], [14.49, 0.48, 5.27], [9.57, 9.77, 0.2], [4.4, 7.85, 8.48], [6.95, 12.59, 14.59], [7.05, 0.26, 8.66], [12.81, 11.96, 0.75], [7.8, 1.92, 7.19], [2.62, 6.12, 0.68], [3.65, 13.75, 12.2], [2.24, 2.68, 13.39], [6.04, 7.8, 1.9], [10.04, 7.15, 9.51], [1.28, 8.02, 10.4], [4.42, 8.4, 12.63], [9.1, 9.27, 3.97], [7.2, 10.36, 10.87], [2.16, 13.29, 1.09], [14.51, 8.72, 4.87], [5.12, 3.99, 2.59], [7.19, 5.12, 9.63], [12.19, 7.19, 12.65], [8.42, 7.52, 12.77], [10.46, 10.6, 8.71], [8.63, 5.22, 2.93], [3.89, 14.23, 6.03], [12.62, 14.32, 12.11]]}}, "density": {"method": "The volume that VASP's r²SCAN+rVV10 gave after the learned potential's quench.", "known_error": "It was about 4% under the measured density in 32 chalcogenide glasses and films.", "g_per_cm3": 4.66}, "thermal_conductivity": {"method": "Calculated by the harmonic theory of Allen and Feldman, in r²SCAN+rVV10 without spin, by our plane-wave PAW DFT code. That relaxed the cell's atoms again at its volume, to 0.003 eV/Å, and found its force constants by perturbation theory, at 300 eV and Γ. They were interpolated to 4×4×4 wavevectors. The long-ranged forces of the Born charges are left out in this cell, where the filled and empty levels at that k-point, which may be a defect's, lie within 0.5 eV, and the levels there are smeared by 0.05 eV. A mode's diffusivity sums its couplings to the others by the heat flux, and we gave that sum's delta function a Gaussian's standard deviation of 0.34 meV, which is four spacings of the lower half of the modes. The modes have Bose–Einstein statistics, and the structure is frozen at every temperature. Anharmonicity, the long free paths of sound waves, any electrons' heat and a film's interfaces are left out.", "known_error": "It usually reads low, and it failed its check on changes. For about 35 chalcogenide glasses and films at room temperature, it gave a median of about 0.75 of the measured value, and 0.6 to 1.15 for eight in ten. Most bulk selenides read about 0.7, as did Ge₂Sb₂Te₅, the best-measured film, while one laboratory's films and two Te-rich glasses mostly read high. It followed the changes among bulk Ge–Ga–Se glasses, but among like tellurides it did worse than assuming none. Other temperatures are unchecked, and many such glasses soften or crystallise below 600 K.", "at_300_k_w_per_m_k": 0.139, "along_x_y_and_z_at_300_k_w_per_m_k": [0.138, 0.147, 0.131], "by_temperature_w_per_m_k": {"100 K": 0.128, "150 K": 0.134, "200 K": 0.137, "250 K": 0.138, "300 K": 0.139, "400 K": 0.139, "500 K": 0.14, "600 K": 0.14}}, "run_times": ["r²SCAN+rVV10 relaxation, perturbation theory and Allen–Feldman sums in our DFT code (103 atoms): 1,189 s on 16 vCPUs (AMD EPYC)."]}